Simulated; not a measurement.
{"formula": "Y5ZrCu4", "space_group": "P4/mmm", "property": "relaxed structure and formation energy", "method": {"name": "r²SCAN", "program": "dft", "known_error": "On alloys and other crystals with few anions or none in our tests, it missed measured formation enthalpies by 0.05 eV per atom and volumes by 1.5% on average. Its competing phases and elements may have used any of our builds. Put on one zero, their energies agreed within 0.13 meV per atom in nine of ten, but about one magnetic run in fifty ended in another state."}, "notes": ["A learned potential took the relaxation's first steps, and DFT finished it. No distortion of lower symmetry was looked for, except any that an order of spins or orbitals brings, so the crystal may be unstable against one.", "The hull is built from a list of measured and predicted phases of these elements, in the same method. Most of those were relaxed by a learned potential and then loosely by DFT, which in a few left the potential's cell as it was.", "In our tests the cohesive energies of 22 transition metals missed by 0.4 eV per atom on average, and a compound carries its elements' errors in proportion.", "The states at the Fermi level are averaged over about 0.1 eV.", "A label such as Y1 counts that element's sites, in the structure's order.", "The formation energy is relative to hcp Y (ferromagnetic in r²SCAN, unlike the real metal; the moments lower that metal by about 40 meV per Y atom), ω-Zr (lower in r²SCAN than its usual form) and fcc Cu.", "Our list of phases has no other structure of this formula, so none was compared."], "caution": "Some of these results are doubtful; see the notes after them.", "structure": {"cell": {"a": 3.444, "c": 18.641}, "sites": [["Y", "1a", 0, 0, 0], ["Y", "2g", 0, 0, 0.1865], ["Y", "2g", 0, 0, 0.3737], ["Zr", "1d", 0.5, 0.5, 0.5], ["Cu", "2h", 0.5, 0.5, 0.0922], ["Cu", "2h", 0.5, 0.5, 0.2801]], "relaxed_in": "r²SCAN", "before_relaxation": {"source": "a calculated one from the Alexandria database", "space_group": "P4/mmm", "cell": {"a": 3.452, "c": 18.76}, "sites": [["Y", "1a", 0, 0, 0], ["Y", "2g", 0, 0, 0.1881], ["Y", "2g", 0, 0, 0.3759], ["Zr", "1d", 0.5, 0.5, 0.5], ["Cu", "2h", 0.5, 0.5, 0.0935], ["Cu", "2h", 0.5, 0.5, 0.2813]]}}, "values": {"formation_energy_eV_per_atom": -0.143, "energy_above_hull_meV_per_atom": 51, "cohesive_energy_eV_per_atom": 4.33, "band_gap_eV": 0.0, "states_at_fermi_level_per_eV_per_atom": 0.64, "unenhanced_sommerfeld_coefficient_mJ_per_K2_per_mol_of_atoms": 1.5, "density_g_per_cm3": 5.93, "volume_Å3_per_atom": 22.11, "magnetic_order": "antiferromagnetic", "kind_of_order_is_decided_in_this_method": true, "net_moment_μB_per_formula_unit": 0.0, "dimensions_of_bonding": 3, "is_polar": false, "nearest_neighbours_Å": {"Y–Cu": 2.98, "Y–Zr": 3.39}, "neighbours": {"Y1": "8 Cu at 2.98 Å and 6 Y (4 at 3.44 and 2 at 3.48 Å)", "Y2": "8 Cu at 3.00 Å and 6 Y (4 at 3.44, 1 at 3.48 and 1 at 3.49 Å)", "Y3": "4 Cu at 3.00 Å, 4 Zr at 3.39 Å and 5 Y (4 at 3.44 and 1 at 3.49 Å)", "Zr": "8 Y at 3.39 Å and 4 Zr at 3.44 Å [cuboctahedron]", "Cu1": "8 Y (4 at 2.98 and 4 at 3.00 Å) and 6 Cu (5 at 3.44 and 1 at 3.50 Å)", "Cu2": "8 Y at 3.00 Å and 5 Cu (4 at 3.44 and 1 at 3.50 Å)"}, "lowest_mixture_of_other_formulas": [{"formula": "YCu", "space_group": "Pnma", "share_of_atoms": 0.8, "formation_energy_eV_per_atom": -0.242, "structure_is_from": "the Materials Project"}, {"formula": "Y", "share_of_atoms": 0.1}, {"formula": "Zr", "share_of_atoms": 0.1}], "energy_above_that_mixture_meV_per_atom": 51}, "notes_on_the_results": {"notes": ["Only some starts reach its moments, and DFT often gives such a metal moments that the real one lacks, so this one's may not be real."]}, "run_times": {"relaxation_and_ground_state": ["The learned potential PET-MAD, first guess at the structure, which DFT may not use (10 atoms): 12 s on 4 vCPUs (AMD EPYC).", "r²SCAN single point, 12 runs: from 10 s (10 atoms, 144 k-points, light settings) to 36 s (20 atoms, 72 k-points, spin-polarised, light settings) on 4 vCPUs (AMD EPYC), summing to 3.6 min.", "r²SCAN single point, 5 runs (20 atoms, spin-polarised): from 14 s (98 k-points, light settings) to 39 s (200 k-points) on 16 vCPUs (AMD EPYC), summing to 2.1 min.", "r²SCAN relaxation, 2 runs (10 atoms, 162 k-points): 18 s (2 steps) and 20 s (4 steps) on 4 vCPUs (AMD EPYC).", "r²SCAN single point with band energies (20 atoms, 200 k-points, bands at 74 k-points, spin-polarised): 62 s on 16 vCPUs (AMD EPYC).", "Together these used 68 vCPU-minutes."]}}